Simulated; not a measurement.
{"formula": "LaAlSe2", "space_group": "Pm", "property": "elastic stiffness", "method": {"name": "r²SCAN, from the stresses under strains of about 1% with the atoms relaxed, at 0 K", "program": "dft", "known_error": "In our tests of r²SCAN on semiconductors and insulators without moments, the bulk modulus was typically 6% from the measured one (167 crystals), and the shear modulus 4%, mostly too high (57)."}, "notes": ["The constants are the independent ones, in Voigt's notation, with x along a and y in the plane of a and b.", "The first three moduli are a polycrystal's, as Hill's means of Reuss's and Voigt's bounds, and they give the sound speeds and the Debye temperature. The hydrostatic bulk modulus is a single crystal's, in the limit of zero pressure. The minimum conductivity is Cahill's estimate of what vibrations alone would carry in the same solid fully disordered, at high temperature, and isn't the crystal's.", "An elastically stable crystal can still have unstable vibrations."], "caution": "The crystal's structure or ground state is in some doubt; see the notes after the results.", "structure": {"cell": {"a": 4.287, "b": 4.168, "c": 5.939, "beta": 109.66}, "sites": [["La", "1a", 0, 0, 0], ["Al", "1b", 0.3596, 0.5, 0.424], ["Se", "1a", 0.7109, 0, 0.421], ["Se", "1b", 0.4332, 0.5, 0.8499]], "relaxed_in": "r²SCAN", "starting_structure": "a calculated one from the Alexandria database"}, "values": {"bulk_modulus_GPa": 61.4, "shear_modulus_GPa": 39.0, "young_modulus_GPa": 96.6, "poisson_ratio": 0.24, "elastically_stable": true, "elastic_constants_GPa": {"C11": 91.1, "C12": 43.1, "C13": 37.4, "C22": 107, "C23": 38.9, "C33": 121, "C44": 45.9, "C55": 37.3, "C66": 49.9, "C15": -5.9, "C25": -2.6, "C35": -4.6, "C46": 0.3}, "density_g_per_cm3": 5.38, "hydrostatic_bulk_modulus_GPa": 60.9, "bulk_modulus_bounds_GPa": [60.9, 62.0], "shear_modulus_bounds_GPa": [38.1, 39.9], "universal_anisotropy_index": 0.27, "bulk_over_shear_modulus": 1.58, "young_moduli_along_x_y_z_GPa": [68.9, 82.4, 100], "linear_compressibilities_along_x_y_z_per_TPa": [6.87, 4.94, 4.62], "longitudinal_sound_speed_km_per_s": 4.59, "transverse_sound_speed_km_per_s": 2.69, "mean_sound_speed_km_per_s": 2.98, "debye_temperature_K": 304, "minimum_lattice_thermal_conductivity_W_per_m_K": 0.65}, "ground_state": {"method": "r²SCAN", "program": "dft", "energy_above_hull_meV_per_atom": 120, "magnetic_order": "none"}, "notes_on_the_results": {"notes": ["The remaining notes are on the crystal's structure and ground state.", "In r²SCAN, a gap as narrow as this crystal's is often half the real one, or less."]}, "run_times": {"this_property": ["r²SCAN relaxation in a fixed cell for the elastic constants, 8 runs (4 atoms, 490 k-points): from 16 s to 37 s (both of those: 4 steps) on 16 vCPUs (AMD EPYC), summing to 3.0 min."]}}